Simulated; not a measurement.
{"formula": "K4MnNp3S8", "space_group": "R-3m", "property": "band gap", "method": {"name": "HSE06, without phonons or spin–orbit coupling", "program": "The DFT code, with its own PAW data", "known_error": "We have no test on such magnets, and in our tests on four magnetic dioxides of actinides HSE06 missed the measured gap by 0.3 eV on average."}, "notes": ["HSE06 can hold up moments and open a false gap in a compound that is really a metal, as many with one d electron or a mixed valence are.", "HSE06 with spin–orbit coupling isn't set up here for magnets.", "Spin–orbit coupling, which is left out, splits a partly filled f shell, and may change this gap markedly.", "The remaining notes are on the crystal's structure and ground state.", "A partly filled 5f shell has several states in r²SCAN, and a calculation can end in one that is up to 0.1 eV per atom above the lowest, with another gap and another ranking of the magnetic orders.", "The ground state's moments on neptunium are the spins alone, without the orbital moments that spin–orbit coupling brings. The real moments on neptunium, and their order, may be quite different, or they may vanish.", "Without a U, r²SCAN+rVV10 can turn an insulating sulfide or selenide with moments into a metal, as r²SCAN did GaV₄S₈ in our tests, though most such metals had no gap in HSE06 either.", "r²SCAN+rVV10 can give a metal moments that are too large, or that the real one lacks, and can choose the wrong order."], "caution": "The crystal's structure or ground state is in some doubt; see the notes after the results.", "structure": {"cell": {"a": 8.054, "c": 21.878}, "sites": [["K", "3a", 0, 0, 0], ["K", "9e", 0.5, 0, 0], ["Mn", "3b", 0, 0, 0.5], ["Np", "9d", 0.5, 0, 0.5], ["S", "6c", 0, 0, 0.236], ["S", "18h", 0.1643, 0.8357, 0.5678]], "relaxed_in": "r²SCAN+rVV10", "starting_structure": "a calculated one from the Alexandria database"}, "values": {"band_gap_eV": 0.47, "gap_type": null, "least_direct_gap_eV": null, "band_gap_with_spin_orbit_eV": null}, "ground_state": {"method": "r²SCAN+rVV10", "program": "dft", "energy_above_hull_meV_per_atom": 19, "band_gap_eV": 0.0, "band_gap_with_spin_orbit_eV": 0.0, "magnetic_order": "ferrimagnetic", "kind_of_order_is_decided_in_this_method": false}, "notes_on_the_results": {"notes": ["By itself the majority spin has a gap of 0.47 eV, and the minority spin one of 3.15.", "The band edges were sought over the whole zone, but the least direct gap wasn't.", "HSE06's state is the lowest that the DFT code found in a search among other orbitals, spin states and valences, in the ground state's cell and magnetic order.", "It lies 3.7 meV per atom below the state that HSE06 reaches without a search, which has no gap.", "Atoms of Np whose moments are alike in size in r²SCAN+rVV10, at about 3.41 μB, have from 3.19 to 3.73 μB in it.", "Its electrons have less symmetry than the structure, which wasn't relaxed in that state.", "A distortion would probably widen the gap.", "The search can miss a lower state, and doesn't try orders of the charges or orbitals that need a larger cell.", "The gap is from a k-mesh of 50 points, and changes by under 1% on one of 147.", "The remaining notes are on the crystal's structure and ground state.", "The magnetic order is undecided, since the lowest states are too close to rank with confidence.", "The Mn ions lie on a symmetry axis and, by a rough count from the net moment, may have their d level partly filled, and no run started from a Jahn–Teller distortion that alternates from ion to ion. So r²SCAN+rVV10 could have missed a gap that needs such a distortion, or an order of the orbitals or charges.", "The ground state's Fermi level lies about 0.3 eV below a gap of about 0.6 eV, with 1 hole between them for every 16 atoms. r²SCAN puts the filled 5f levels of neptunium too high and the empty ones too low, which can close a gap, and then makes its magnetic order unreliable."]}, "run_times": {"this_property": ["HSE06 single point (16 atoms, 50 k-points, spin-polarised): 46 s on 16 vCPUs (Intel Xeon).", "HSE06 search for a lower state of the electrons (16 atoms, 50 k-points, spin-polarised): 30 min on 16 vCPUs (Intel Xeon).", "HSE06 single point with a search for the band edges (16 atoms, 50 k-points, spin-polarised): 53 s on 16 vCPUs (Intel Xeon).", "HSE06 single point with a search for the band edges, on a denser k-mesh (16 atoms, 147 k-points, spin-polarised): 3.0 min on 16 vCPUs (Intel Xeon).", "Together these used 9.2 vCPU-hours."]}}